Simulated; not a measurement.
{"formula": "Sr6Se5", "space_group": "C2/m", "property": "electric field gradients and quadrupole couplings", "method": {"name": "r²SCAN+rVV10", "program": "dft", "known_error": "In our tests on 74 crystals, 83 quadrupole couplings of various elements lay typically 10% from the measured ones, and within 25% four times in five, though small ones can be far off."}, "notes": ["The gradients are for atoms at rest. Vzz is the tensor's principal value of largest size. A coupling is the size of eQVzz/h, for the isotope's tabulated quadrupole moment Q (Stone, IAEA, INDC(NDS)-0833, 2021). A site's number counts its element's sites in the structure's order."], "caution": "The crystal's structure or ground state is in some doubt; see the notes after the results.", "structure": {"cell": {"a": 7.625, "b": 13.206, "c": 7.627, "beta": 109.5}, "sites": [["Sr", "4i", 0.252, 0, 0.7492], ["Sr", "8j", 0.2482, 0.3346, 0.7484], ["Se", "2a", 0, 0, 0], ["Se", "4g", 0, 0.3322, 0], ["Se", "4h", 0, 0.1665, 0.5]], "relaxed_in": "r²SCAN+rVV10", "starting_structure": "a guess, made by putting other elements into a known structure and scaling its cell"}, "values": {"sites": {"Sr1": {"Vzz_1e21_V_per_m2": 2.02, "asymmetry": 0.02, "Vzz_axis": "towards a neighbouring Se", "isotope": "87Sr", "quadrupole_coupling_size_MHz": 14.9, "highest_NQR_line_MHz": 2.48}, "Sr2": {"Vzz_1e21_V_per_m2": 1.99, "asymmetry": 0.01, "Vzz_axis": "towards a neighbouring Se", "isotope": "87Sr", "quadrupole_coupling_size_MHz": 14.7, "highest_NQR_line_MHz": 2.45}, "Se1": {"Vzz_1e21_V_per_m2": -1.01, "asymmetry": 0.33}, "Se2": {"Vzz_1e21_V_per_m2": -0.62, "asymmetry": 0.58}, "Se3": {"Vzz_1e21_V_per_m2": -0.77, "asymmetry": 0.01}}}, "ground_state": {"method": "r²SCAN+rVV10", "program": "dft", "energy_above_hull_meV_per_atom": 43, "magnetic_order": "none"}, "notes_on_the_results": {"notes": ["The remaining notes are on the crystal's structure and ground state.", "In r²SCAN+rVV10, a gap as narrow as this crystal's is often half the real one, or less."]}, "run_times": {"this_property": ["r²SCAN+rVV10 single point with electric field gradients (11 atoms, 96 k-points): 13 s on 16 vCPUs (AMD EPYC)."]}}